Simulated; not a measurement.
{"formula": "HfTiSbAs", "space_group": "P-6m2", "property": "Mössbauer parameters", "of": {"nucleus": "121Sb"}, "method": {"name": "r²SCAN", "program": "dft", "known_error": "In our tests its isomer shifts missed 16 measured ones by 0.5 mm/s on average, and its quadrupole couplings missed 83 measured ones of various elements, three of them Sb's, by 10% in the median."}, "notes": ["The parameters are for atoms at rest. Velocities are for the γ ray of 37.13 keV. The coupling is eQVzz, for the ground level's tabulated quadrupole moment Q of −543 mb (Stone, IAEA, INDC(NDS)-0833, 2021). A site's number counts its element's sites in the structure's order.", "The isomer shift is against InSb, from the density at the nucleus by a straight line that is fitted to the measured shifts of 16 sites. In our tests that line put InSb itself at +0.47 mm/s, and not at zero. How well it ranks similar crystals hasn't been tested.", "Spin–orbit coupling is left out, which can move the gradients at and beside Hf and Sb. In our tests it moved some heavy elements' by next to nothing, and Bi's in Bi₂Se₃ by over half."], "structure": {"cell": {"a": 3.829, "c": 12.854}, "sites": [["Hf", "2g", 0, 0, 0.3522], ["Ti", "2h", "1/3", "2/3", 0.1383], ["Sb", "1a", 0, 0, 0], ["Sb", "1d", "1/3", "2/3", 0.5], ["As", "2i", "2/3", "1/3", 0.2382]], "relaxed_in": "r²SCAN", "starting_structure": "a calculated one from the Open Quantum Materials Database"}, "values": {"sites": {"Sb1": {"isomer_shift_mm_per_s": 1.07, "quadrupole_coupling_mm_per_s": 2.52, "Vzz_1e21_V_per_m2": -5.75, "asymmetry": 0, "Vzz_axis": "along c"}, "Sb2": {"isomer_shift_mm_per_s": 1.73, "quadrupole_coupling_mm_per_s": 0.93, "Vzz_1e21_V_per_m2": -2.12, "asymmetry": 0, "Vzz_axis": "along c"}}, "mean_isomer_shift_mm_per_s": 1.4}, "ground_state": {"method": "r²SCAN", "program": "dft", "energy_above_hull_meV_per_atom": 2, "magnetic_order": "none"}, "notes_on_the_results": {"notes": ["By Löwdin's projections, Sb1's valence shell holds 1.62 s and 3.77 p electrons, of which the p orbital along the axis of Vzz holds 1.30 electrons, and the two across it 1.24 each on average; Sb2's valence shell holds 1.49 s and 3.72 p electrons, of which the p orbital along the axis of Vzz holds 1.28 electrons, and the two across it 1.22 each on average. These counts move charge from anions to cations, so they compare only between sites with like neighbours, and to about 0.03 electron. In our tests an imbalance of under 0.2 electron followed the gradient poorly. In a few test crystals an s electron was worth about −19 mm/s of shift, and a p electron +1."]}, "run_times": {"this_property": ["r²SCAN single point with electric field gradients (8 atoms, 3,087 k-points): 25 s on 16 vCPUs (AMD EPYC).", "r²SCAN single point with electric field gradients (8 atoms, 1,445 k-points): 38 s on 4 vCPUs (AMD EPYC).", "r²SCAN single point (8 atoms, 676 k-points): 44 s on 4 vCPUs (AMD EPYC).", "Together these used 12 vCPU-minutes."]}}